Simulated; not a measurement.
{"series": "Si in the voids of amorphous equal alloys of Zr", "what_changes": "the other metal", "about": "These values are gathered from the members' own records, and the series may have further members that aren't given here. A pair of members is compared in the methods that have both. The methods disagree on it if two put it in opposite orders, each by more than any stated margin, and it's otherwise too close to tell if one is within that margin. Signs are counted likewise. A percentage is null where the mean size is within the margin. Agreement between methods doesn't show that they're right.", "quantities": [{"quantity": "the mean solution energy of an extra atom that was put into a void, against its element, in eV", "methods_and_checks": ["Plane-wave PAW DFT, on paths that a learned potential proposed, in cells of 100 to 120 atoms that learned potentials quenched. The other methods are single points on them, and PBEsol's and RPBE's are scaled to their own volumes. This missed its check. In 16 scored cases in glasses of metals alone, the main method's mean barrier was on average 48% from the measured activation energy of diffusion (Hahn et al., 1987; Dörner and Mehrer, 1991; Sharma et al., 1994; Faupel et al., 2003; Rigoni et al., 2024), and too low in all, where our mark was 20%. So these single hops' barriers and rates shouldn't be taken for those of long-range diffusion. Changes between guests in one glass were off by a mean of 0.18 eV, or 65% of their measured size, and 8 of the 8 over 0.3 eV had the right sign. Ag's mean barrier in CuZr was 32% over a doubtful measurement that we had set aside beforehand. No solution energy was checked. Sites differ, so in nitrides and carbides a case's mean solution energy has a standard error of about 0.24 eV (34% of its typical size), and its mean barrier one of 0.23 eV (18%). In other hosts those are 0.16 eV (26%) and 0.18 eV (16%)."], "members": [{"member": "amorphous Co₅₀Zr₅₀"}, {"member": "amorphous Ni₅₀Zr₅₀", "note": "In 1 of 6 places it took a host atom's site.", "r²SCAN": -1.28, "PBEsol": -1.33, "RPBE": -1.19}, {"member": "amorphous Cu₅₀Zr₅₀", "note": "In 1 of 6 places it took a host atom's site.", "r²SCAN": -1.17, "PBEsol": -1.23, "RPBE": -1.09}, {"member": "amorphous Ru₅₀Zr₅₀", "note": "In 2 of 6 places it took a host atom's site. Its record has doubts on 1 of 6 places.", "r²SCAN": -1.25, "PBEsol": -1.38, "RPBE": -1.18}]}, {"quantity": "the mean barrier of the lowest single hop that was found from where it came to rest, in eV", "methods_and_checks": ["Plane-wave PAW DFT, on paths that a learned potential proposed, in cells of 100 to 120 atoms that learned potentials quenched. The other methods are single points on them, and PBEsol's and RPBE's are scaled to their own volumes. This missed its check. In 16 scored cases in glasses of metals alone, the main method's mean barrier was on average 48% from the measured activation energy of diffusion (Hahn et al., 1987; Dörner and Mehrer, 1991; Sharma et al., 1994; Faupel et al., 2003; Rigoni et al., 2024), and too low in all, where our mark was 20%. So these single hops' barriers and rates shouldn't be taken for those of long-range diffusion. Changes between guests in one glass were off by a mean of 0.18 eV, or 65% of their measured size, and 8 of the 8 over 0.3 eV had the right sign. Ag's mean barrier in CuZr was 32% over a doubtful measurement that we had set aside beforehand. No solution energy was checked. Sites differ, so in nitrides and carbides a case's mean solution energy has a standard error of about 0.24 eV (34% of its typical size), and its mean barrier one of 0.23 eV (18%). In other hosts those are 0.16 eV (26%) and 0.18 eV (16%)."], "members": [{"member": "amorphous Co₅₀Zr₅₀"}, {"member": "amorphous Ni₅₀Zr₅₀", "note": "In 1 of 6 places it took a host atom's site.", "r²SCAN": 0.8, "PBEsol": 0.77, "RPBE": 0.73}, {"member": "amorphous Cu₅₀Zr₅₀", "note": "In 1 of 6 places it took a host atom's site.", "r²SCAN": 0.9, "PBEsol": 0.86, "RPBE": 0.83}, {"member": "amorphous Ru₅₀Zr₅₀", "note": "In 2 of 6 places it took a host atom's site. Its record has doubts on 1 of 6 places.", "r²SCAN": 1.16, "PBEsol": 1.04, "RPBE": 1.04}]}, {"quantity": "the mean energy at that hop's top, against the guest's element, in eV", "methods_and_checks": ["Plane-wave PAW DFT, on paths that a learned potential proposed, in cells of 100 to 120 atoms that learned potentials quenched. The other methods are single points on them, and PBEsol's and RPBE's are scaled to their own volumes. This missed its check. In 16 scored cases in glasses of metals alone, the main method's mean barrier was on average 48% from the measured activation energy of diffusion (Hahn et al., 1987; Dörner and Mehrer, 1991; Sharma et al., 1994; Faupel et al., 2003; Rigoni et al., 2024), and too low in all, where our mark was 20%. So these single hops' barriers and rates shouldn't be taken for those of long-range diffusion. Changes between guests in one glass were off by a mean of 0.18 eV, or 65% of their measured size, and 8 of the 8 over 0.3 eV had the right sign. Ag's mean barrier in CuZr was 32% over a doubtful measurement that we had set aside beforehand. No solution energy was checked. Sites differ, so in nitrides and carbides a case's mean solution energy has a standard error of about 0.24 eV (34% of its typical size), and its mean barrier one of 0.23 eV (18%). In other hosts those are 0.16 eV (26%) and 0.18 eV (16%)."], "members": [{"member": "amorphous Co₅₀Zr₅₀"}, {"member": "amorphous Ni₅₀Zr₅₀", "note": "In 1 of 6 places it took a host atom's site.", "r²SCAN": -0.48, "PBEsol": -0.57, "RPBE": -0.46}, {"member": "amorphous Cu₅₀Zr₅₀", "note": "In 1 of 6 places it took a host atom's site.", "r²SCAN": -0.27, "PBEsol": -0.38, "RPBE": -0.26}, {"member": "amorphous Ru₅₀Zr₅₀", "note": "In 2 of 6 places it took a host atom's site. Its record has doubts on 1 of 6 places.", "r²SCAN": -0.08, "PBEsol": -0.34, "RPBE": -0.13}]}]}